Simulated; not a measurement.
{"what": "The passage of one Al atom through monolayer 1H-NbS₂ with one S vacancy in the upper face.", "series": ["Metals through monolayer 1H-NbS₂ with one S vacancy in the upper face (the metal changes)", "Al through openings in monolayer 1H-NbS₂ (the opening changes)", "Al through sheets with one chalcogen vacancy in the upper face (the sheet changes)"], "method": "Plane-wave PAW DFT in our DFT code, with a smooth cutoff about 330 eV, Gaussian smearing of 0.1 eV, a dipole correction and a search for lower electronic states at each minimum and top. Structures, and every value that names no other method, are from rev-vdW-DF2 on a shifted 2×2 k-mesh, at its own lattice constant. The values of r²SCAN+rVV10, RPBE are single points at those structures, and not their own minima or saddles. RPBE has no dispersion. In our tests r²SCAN+rVV10 made cells of this sheet magnetic with no guest, which is probably false and makes that method's values noisy. Each value under energies includes the change that rev-vdW-DF2 gave on a shifted 4×4 k-mesh. The periodic cell is neutral, with one guest, and the sheet free-standing, with no substrate, metal film or field. Energies are static, with no zero-point or thermal terms, and with collinear spin and no spin–orbit coupling.", "search": "The learned potential PET-MAD-S 1.6 proposed the structures: it dropped the atom on up to ten spots of each face (or of one, where they're alike) and put it at 16 random places in the sheet, all within 2.5 Å of the defect's middle, and relaxed 14 ways through, of which 3 had their minima relaxed in DFT. The minima and tops given here were then relaxed in rev-vdW-DF2, with every atom free and the cell fixed, the tops by a climbing elastic band. The atom was also dropped into the widest channel in rev-vdW-DF2 itself. The path is the lowest over all those hops, which may be joined through copies by symmetry. Hops that looked far lower than the highest weren't climbed. No path was tried on which the atom stays behind in place of one of the sheet's, so a lower route may exist.", "lab_check": "The barriers are unchecked, as we found no measured one for a metal's passage through a known opening. Against related measurements, mostly on supported sheets or bulk crystals, r²SCAN+rVV10 missed two of our marks. Taking a top under the free atom's energy plus 0.3 eV as passable, it gave 4 of 5 reported outcomes (3 of them inferred with DFT's help), but not the only one that was blocked, Au at bilayer silica. For K on graphene it gave a binding 46% (0.46 eV) stronger, and a height just over 7% lower, than those on graphite, against marks of 25% and 7%. It met our marks on 6 bond lengths in graphene's holes (1.2% off on average; 4 are EXAFS fits of N-doped carbon powders) and on adatoms' sites and magnetism (5 of 6 right, but not Co's site).", "known_errors": "The search can miss a lower path or minimum. A second one, with other random starts and twice the effort, moved 5 of 58 random cases' barriers by over 0.1 eV: one down by 0.4 eV (53%), and four up by 8 to 14%. Another learned potential led DFT to a barrier over 0.1 eV lower in 2 of 27 (by 4 to 5%), and to such a deeper minimum in 1 of 28 (by 7% of its binding). Cells about twice as large moved 10 barriers by 0.05 eV on average (1.5% of their mean, but 45% of the smallest), and their binding energies by up to 7%, though the cases that depend most on the k-mesh weren't among them. In 4 cases VASP, on the same structures, differed by up to 0.02 eV in the barrier (at most 8%) and up to 0.13 eV in the binding energy (29% of that one).", "definitions": "A minimum counts if the guest has pulled none of the sheet's atoms from its place and lies within 3.3 Å of the defect's axis, or else only where no other was found. A landing is the lowest such one that an atom dropped from that side relaxed into, which can lie within the sheet, or at which the proposed paths stopped at over 2.1 Å from the middle on that side, if the way from there has the same top. A barrier is the path's top over that landing, so it leaves out the energy to get away again afterwards. The binding energy is the free atom's and the empty sheet's, less that of the deepest minimum that counts, which needn't lie on the path. A height is over the sheet's middle plane, as that lies about the atom. The solid metal is fcc Al.", "empty_sheet": {"cell": "Nb16S31", "unstrained_lattice_constant_A": 3.332, "faces_are_alike": false, "widest_straight_channel_radius_to_the_nuclei_A": 1.91, "cell_moment_muB": {"rev-vdW-DF2": 0.0, "r²SCAN+rVV10": 0.02, "RPBE": 0.0}, "work_function_of_the_upper_face_eV": 6.08, "about": "This is the lowest form that was found from starts near the plain cut. One whose atoms have hopped to other sites could be lower.", "largest_move_as_the_opening_relaxed_A": 0.56}, "free_atom_moment_muB": {"rev-vdW-DF2": 1.0, "r²SCAN+rVV10": 1.0, "RPBE": 1.0}, "energies": {"barrier_from_above_eV": {"rev-vdW-DF2": 2.35, "r²SCAN+rVV10": 2.36, "RPBE": 2.05}, "barrier_from_below_eV": {"rev-vdW-DF2": 2.19, "r²SCAN+rVV10": 1.97, "RPBE": 1.88}, "binding_energy_eV": {"rev-vdW-DF2": 3.54, "r²SCAN+rVV10": 3.88, "RPBE": 3.1}, "top_over_the_free_atom_eV": {"rev-vdW-DF2": -1.19, "r²SCAN+rVV10": -1.51, "RPBE": -1.05}, "deepest_minimum_over_the_solid_metal_eV": {"rev-vdW-DF2": -0.2}, "top_over_the_solid_metal_eV": {"rev-vdW-DF2": 2.15}, "deepest_minimum_over_an_adatom_on_the_perfect_sheet_eV": {"rev-vdW-DF2": 0.28, "r²SCAN+rVV10": -0.12, "RPBE": 0.19}, "top_over_an_adatom_on_the_perfect_sheet_eV": {"rev-vdW-DF2": 2.63, "r²SCAN+rVV10": 2.25, "RPBE": 2.24}}, "agreement": {"barrier_from_above": "The 3 functionals span 0.31 eV (13% of rev-vdW-DF2's value), and agree on the sign.", "binding_energy": "The 3 functionals span 0.78 eV (22% of rev-vdW-DF2's value), and agree on the sign.", "top_over_the_free_atom": "The 3 functionals span 0.46 eV (39% of rev-vdW-DF2's value), and agree on the sign."}, "rates": {"about": "log₁₀ of the passages a second of an atom at the upper landing, by Arrhenius's law with an assumed, and not calculated, attempt frequency of 10¹³ per second. It leaves out getting away on the far side, and the atom's leaving by easier ways.", "at_100_C": {"rev-vdW-DF2": -18.7, "r²SCAN+rVV10": -18.9, "RPBE": -14.7, "spread_in_decades": 4.2}, "at_400_C": {"rev-vdW-DF2": -4.6, "r²SCAN+rVV10": -4.7, "RPBE": -2.3, "spread_in_decades": 2.3}}, "landing_from_above": {"height_A": 1.98, "nearest_neighbours_A": {"S": [2.29, 2.29], "Nb": [2.71, 2.71]}, "guest_hirshfeld_moment_muB": 0.0, "guest_bader_charge_e": 1.07, "largest_move_of_a_sheet_atom_A": 0.42, "cell_moment_muB": {"rev-vdW-DF2": 0.0, "r²SCAN+rVV10": 2.61, "RPBE": 0.3}, "work_function_of_the_upper_face_eV": 5.74}, "landing_from_below": {"height_A": -3.08, "nearest_neighbours_A": {"S": [2.44, 2.44, 2.44], "Nb": [3.12]}, "guest_hirshfeld_moment_muB": 0.0, "guest_bader_charge_e": 1.24, "largest_move_of_a_sheet_atom_A": 0.21, "cell_moment_muB": {"rev-vdW-DF2": 0.0, "r²SCAN+rVV10": 0.87, "RPBE": 0.0}, "work_function_of_the_upper_face_eV": 6.07}, "top_of_the_path": {"height_A": -1.07, "nearest_neighbours_A": {"S": [2.18, 2.25, 2.28, 2.33], "Nb": [2.8]}, "guest_hirshfeld_moment_muB": 0.0, "guest_bader_charge_e": 2.22, "sheet_bonds_opened": ["Nb–S from 2.38 to 3.42 Å", "Nb–S from 2.43 to 3.77 Å", "Nb–S from 2.50 to 4.39 Å", "Nb–S from 2.50 to 4.55 Å"], "sheet_bonds_made": ["Nb–S from 3.92 to 2.46 Å"], "largest_move_of_a_sheet_atom_A": 2.19, "cell_moment_muB": {"rev-vdW-DF2": 0.0, "r²SCAN+rVV10": 0.72, "RPBE": 0.0}, "work_function_of_the_upper_face_eV": 5.65, "energy_of_bending_the_sheet_alone_eV": 4.15}, "path": {"about": "From above to below, in rev-vdW-DF2, without the finer mesh. Energies count from the landing from above, and the images' include the smearing's entropy.", "steps": [{"minimum_eV": 0.0, "height_A": 1.98, "nearest_neighbours_A": {"S": [2.29, 2.29], "Nb": [2.71, 2.71]}}, {"hop": "climbed", "top_eV": 1.4, "images_height_A": [1.98, 2.01, 2.07, 1.89, 1.64, 1.59, 1.58, 1.17, 0.87], "images_eV": [0.0, 0.28, 0.49, 0.5, 0.76, 1.36, 1.35, 1.42, 1.39], "images_cell_moment_muB": [0, 0, 0, 0, 0, 0, 0, 0, 0]}, {"minimum_eV": 1.38, "height_A": 0.87, "nearest_neighbours_A": {"S": [2.16, 2.3, 2.31], "Nb": [2.77, 2.96]}}, {"hop": "climbed", "top_eV": 2.37, "images_height_A": [0.87, 0.6, 0.09, -0.32, -0.94, -1.07, -1.15, -1.36, -1.76], "images_eV": [1.39, 1.52, 1.68, 2.15, 2.18, 2.39, 2.01, 2.2, 2.18], "images_cell_moment_muB": [0, 0, 0, 0, 0, 0, 0, 0, 0], "its_dips_relaxed": [{"minimum_eV": 1.95, "height_A": -1.25, "nearest_neighbours_A": {"S": [2.16, 2.22, 2.38, 2.41], "Nb": [2.74, 2.97]}}]}, {"minimum_eV": 2.17, "height_A": -1.76, "nearest_neighbours_A": {"S": [2.13, 2.22, 2.41, 2.43], "Nb": [2.84, 2.97]}}, {"hop": "climbed", "top_eV": 2.36, "images_height_A": [-1.76, -2.23, -2.44, -2.57, -2.8], "images_eV": [2.18, 2.38, 2.3, 1.88, 1.66], "images_cell_moment_muB": [0, 0, 0, 0, 0]}, {"minimum_eV": 1.65, "height_A": -2.8, "nearest_neighbours_A": {"S": [2.4, 2.41, 2.52]}}, {"hop": "climbed", "top_eV": 1.72, "images_height_A": [-2.8, -2.86, -2.88, -2.92, -2.95, -2.98, -3.0, -2.98, -2.96], "images_eV": [1.66, 1.73, 1.65, 1.33, 1.01, 0.62, 0.41, 0.3, 0.26], "images_cell_moment_muB": [0, 0, 0, 0, 0, 0, 0, 0, 0]}, {"minimum_eV": 0.25, "height_A": -2.96, "nearest_neighbours_A": {"S": [2.42, 2.42, 2.44]}}, {"hop": "not climbed, as it looked far lower than the highest"}, {"minimum_eV": 0.16, "height_A": -3.08, "nearest_neighbours_A": {"S": [2.44, 2.44, 2.44], "Nb": [3.12]}}], "crosses_this_far_from_the_axis_A": 2.0, "higher_paths_tops_eV": [2.42, 2.46]}, "structures": {"about": "Cartesian positions in Å, from rev-vdW-DF2, of the guest and of 24 of the sheet's atoms about its way.", "cell": [[13.329, 0.0, 0.0], [-6.664, 11.543, 0.0], [0.0, 0.0, 17.0]], "empty": ["Nb -1.89 1.09 -0.05", "S 0.00 0.00 -1.00", "S -1.65 2.89 1.57", "S -1.70 2.93 -1.62", "Nb 1.61 -4.82 0.00", "Nb 0.01 -2.19 -0.06", "S 1.67 -2.87 1.56", "S 1.69 -2.93 -1.63", "Nb 1.90 1.09 -0.06", "S 3.32 -0.01 1.56", "S 3.38 0.00 -1.63", "Nb 0.00 3.83 -0.02", "S 1.65 2.88 1.57", "S 1.69 2.93 -1.63", "Nb 3.33 -1.92 -0.03", "S 4.98 -2.87 1.56", "S 4.99 -2.88 -1.57", "Nb 4.98 1.02 0.00", "S -3.33 -0.01 1.57", "S -3.38 0.00 -1.62", "Nb -1.61 -4.82 0.00", "Nb -3.31 -1.92 -0.02", "S -1.67 -2.87 1.57", "S -1.69 -2.93 -1.63"], "landing_from_above": ["Al 1.24 -0.72 2.01", "Nb -1.82 1.06 -0.14", "S -0.04 0.02 -1.42", "S -1.65 2.84 1.53", "S -1.70 2.94 -1.65", "Nb 1.64 -4.81 0.04", "Nb 0.04 -1.99 -0.06", "S 1.71 -2.94 1.72", "S 1.69 -2.91 -1.54", "Nb 1.74 0.96 -0.06", "S 3.40 -0.02 1.72", "S 3.36 -0.01 -1.54", "Nb -0.01 3.82 -0.04", "S 1.63 2.84 1.54", "S 1.66 2.89 -1.61", "Nb 3.34 -1.93 0.05", "S 5.01 -2.89 1.59", "S 4.97 -2.87 -1.54", "Nb 4.98 0.99 0.04", "S -3.28 0.01 1.53", "S -3.40 0.01 -1.65", "Nb -1.62 -4.79 -0.01", "Nb -3.31 -1.90 -0.05", "S -1.65 -2.83 1.53", "S -1.67 -2.88 -1.61"], "landing_from_below": ["Al 0.00 -1.72 -2.96", "Nb -1.84 1.06 -0.04", "S 0.00 -0.03 -1.20", "S -1.65 2.87 1.56", "S -1.69 2.90 -1.63", "Nb 1.62 -4.80 0.02", "Nb 0.00 -2.11 0.13", "S 1.70 -2.88 1.63", "S 1.64 -2.88 -1.58", "Nb 1.84 1.06 -0.05", "S 3.31 -0.01 1.57", "S 3.36 0.00 -1.62", "Nb 0.00 3.81 -0.03", "S 1.65 2.87 1.56", "S 1.68 2.90 -1.63", "Nb 3.33 -1.91 -0.02", "S 4.99 -2.88 1.55", "S 4.99 -2.88 -1.58", "Nb 4.96 1.00 -0.01", "S -3.31 -0.01 1.57", "S -3.36 0.00 -1.62", "Nb -1.62 -4.80 0.02", "Nb -3.33 -1.90 -0.02", "S -1.70 -2.88 1.63", "S -1.64 -2.88 -1.58"], "top_of_the_path": ["Al 1.76 -1.70 -1.04", "Nb -1.73 1.17 -0.14", "S 0.02 -0.31 -0.73", "S -1.65 2.87 1.57", "S -1.65 3.01 -1.64", "Nb 1.78 -4.96 -0.16", "Nb -0.94 -3.50 -1.54", "S 1.72 -2.78 1.02", "S 1.38 -3.39 -2.37", "Nb 1.73 1.23 0.15", "S 3.29 0.31 1.94", "S 3.33 -0.06 -1.29", "Nb 0.01 3.87 0.04", "S 1.64 3.00 1.73", "S 1.76 2.94 -1.50", "Nb 3.84 -1.69 0.85", "S 5.37 -3.00 1.96", "S 4.82 -2.78 -1.20", "Nb 5.04 1.04 0.18", "S -3.18 -0.07 1.34", "S -3.39 0.27 -1.78", "Nb -1.59 -5.21 0.67", "Nb -3.44 -1.79 -0.51", "S -1.55 -2.83 0.67", "S -2.43 -2.42 -2.82"]}, "run_times": ["relaxation with rev-vdW-DF2 in our DFT code (3 atoms): 11 s on 8 vCPUs (AMD EPYC).", "starting structures, relaxed by the learned potential PET-MAD-S 1.6 (47 atoms): 49 s on 4 vCPUs (AMD EPYC).", "rev-vdW-DF2 relaxations in our DFT code, with searches for lower electronic states, 41 runs (47 to 48 atoms): 53 to 293 s each on 16 vCPUs (AMD EPYC, Intel Xeon).", "a search for resting places and paths, by the learned potential PET-MAD-S 1.6 (48 atoms): 1,439 s on 8 vCPUs (AMD EPYC).", "rev-vdW-DF2 climbing elastic band in our DFT code, with a search for lower electronic states at its top, 15 runs (48 atoms): 193 to 401 s each on 16 vCPUs (AMD EPYC, Intel Xeon).", "single points in our DFT code, with searches for lower electronic states, by rev-vdW-DF2, r²SCAN+rVV10, RPBE, 5 runs (1 to 48 atoms): 67 to 1,379 s each on 16 vCPUs (AMD EPYC, Intel Xeon).", "single points in our DFT code, with searches for lower electronic states, by rev-vdW-DF2 (47 atoms): 70 s on 16 vCPUs (AMD EPYC).", "rev-vdW-DF2 relaxation of the solid metal in our DFT code (1 atoms): 9 s on 8 vCPUs (AMD EPYC)."]}